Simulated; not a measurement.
{"formula": "Mg14FeCrO16", "space_group": "Pmmm", "property": "altermagnetism and spin splitting", "method": {"name": "r²SCAN+U (U = 2.5 eV on Fe and 1 eV on Cr)", "program": "dft", "known_error": "Its classing of a given order agreed with a second analysis for all 137 antiferromagnets in our tests, so it is as sure as the calculated order and structure."}, "notes": ["In the calculated order, spins are opposed in all of the Cr–Cr pairs at 4.20 Å and in all of the Fe–Fe pairs at 4.20 Å. The real crystal's pattern can be another.", "The remaining notes are on the crystal's structure and ground state.", "In our tests on oxides, the gap in r²SCAN with a U missed measured ones by 0.5 eV on average, and was about as often too wide as too narrow.", "r²SCAN+U can choose the wrong magnetic order, or give one to a crystal that really has none."], "caution": "The crystal's structure or ground state is in some doubt; see the notes after the results.", "structure": {"cell": {"a": 4.196, "b": 8.417, "c": 8.572}, "sites": [["Mg", "1a", 0, 0, 0], ["Mg", "1e", 0, 0.5, 0], ["Mg", "2o", 0.5, 0.2503, 0], ["Mg", "2p", 0.5, 0.2521, 0.5], ["Mg", "2s", 0.5, 0, 0.2469], ["Mg", "2t", 0.5, 0.5, 0.2457], ["Mg", "4u", 0, 0.2511, 0.2476], ["Fe", "1c", 0, 0, 0.5], ["Cr", "1g", 0, 0.5, 0.5], ["O", "1b", 0.5, 0, 0], ["O", "1d", 0.5, 0, 0.5], ["O", "1f", 0.5, 0.5, 0], ["O", "1h", 0.5, 0.5, 0.5], ["O", "2m", 0, 0.2474, 0], ["O", "2n", 0, 0.2562, 0.5], ["O", "2q", 0, 0, 0.2452], ["O", "2r", 0, 0.5, 0.2346], ["O", "4v", 0.5, 0.2495, 0.2515]], "relaxed_in": "r²SCAN+U (U = 2.5 eV on Fe and 1 eV on Cr)", "starting_structure": "a calculated one from the Materials Project"}, "values": {"is_altermagnet": false, "largest_spin_moment_within_a_sphere_μB": 3.43}, "ground_state": {"method": "r²SCAN+U", "program": "dft", "energy_above_hull_meV_per_atom": 58, "magnetic_order": "antiferromagnetic"}, "notes_on_the_results": {"notes": ["It isn't an altermagnet, since a translation takes one spin's atoms to the other's, which makes the two spins' bands the same at every k-point. None of the orders that were searched is one.", "The remaining notes are on the crystal's structure and ground state.", "The lowest calculated mixture of competing phases rests on the fitted energy of Fe, with which that metal's compounds are usually off by 0.1 eV for each of its atoms, and seldom by over 0.3. Alloys and other metal-rich compounds of Fe are left out in r²SCAN+U, and one of them might lower the mixture."]}}